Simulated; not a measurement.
{"material": "amorphous Ge₃₆Si₂₇Te₃₇", "family": "selector and phase-change alloys", "design": {"base": "Si", "second": "Ge", "second_percent": 36, "third": "Te", "third_percent": 37, "fourth": null, "fourth_percent": 0}, "nominal_atomic_percent": {"Ge": 36.0, "Si": 27.0, "Te": 37.0}, "method": "A learned potential (a NEP) cooled 6 melts of about 100 atoms (starting temperature 1200 K) at 0.7 K/ps, under 0.3 GPa, and another, PET-MAD, annealed them. r²SCAN+rVV10 then relaxed each glass's atoms and volume at 0 K. The melts were cooled under a load, which was chosen to bring six trial glasses near their measured densities. So fast a quench leaves more disorder than a real glass has, and the composition may really crystallise or unmix. VASP then calculated the cells in r²SCAN+rVV10 at one k-point, without spin. A learned potential proposes how the ions follow a strain or a field, and directions in which it slides are pinned. That can leave one cell's modulus a fifth too high. The moduli are Voigt's averages, an upper bound. Neighbours are counted within 0.4 Å of the sum of their covalent radii but not across four-membered rings, and their means are over the atoms. The mean bond length averages each kind of bond's median. The formation energy is from the elements' crystals and molecules, with no correction. The electrons' responses are plain r²SCAN's. The spectrum is of independent electrons on a finer mesh, with the empty bands raised by HSE06's shift. Tauc's line is fitted where α is 100,000 to 400,000 per cm. The index is at 1550 nm, from that spectrum alone. The index leaves out the defects' absorption, below the Tauc gap or under 0.25 eV in r²SCAN. A nearly gapless cell's index can be a fifth from the others'.", "check_against_measurements": {"summary": "Against measurements on chalcogenide films and glasses, this method's mean error, and its root-mean-square error in a change, were: density 3% low and 4% (32 cases, and 1 with no value); Young's modulus 14% low and 20% (32 cases); index 7% high and 11% (18 cases); dielectric constant κ 4% high and 24% (8 cases, and 2 with no value); Tauc gap 22% low and 29% (27 cases). Over amorphous materials of all sorts, they were 1% high and 2% for 50 bond lengths, and 1% high and 13% for 53 coordination numbers. Between like materials the Tauc gap did no better than predicting no change. There were too few cases to judge dielectric constant κ. No formation energy or thermal conductivity was compared.", "properties": {"density": {"bar": "met", "least_change_taken_as_resolved": "10%"}, "Young's modulus": {"bar": "missed, with an error in a change of 20%, against a bar of 13% and 44% for predicting no change", "least_change_taken_as_resolved": "22%"}, "refractive index": {"bar": "missed, with an error in a change of 11%, against a bar of 3.5% and 22% for predicting no change", "least_change_taken_as_resolved": "13%"}, "mean bond length": {"bar": "missed, with an error in a change of 2.7% among films, against a bar of 2% and 22% for predicting no change", "least_change_taken_as_resolved": "4%"}, "mean coordination number": {"bar": "missed, with an error in a change of 13% (15% among films), against a bar of 10% and 69% for predicting no change", "least_change_taken_as_resolved": "17%"}}, "failed": {"Tauc gap, between like materials": "an error in a change of 29%, against a bar of 9% and 24% for predicting no change"}}, "remarks": ["Tauc's line is fitted to the cells' mean r²SCAN spectrum of independent electrons, raised by that much, where α is 100,000 to 400,000 cm⁻¹."], "density_g_per_cm3": {"mean": 4.765, "standard_error": 0.026, "cells": 6}, "youngs_modulus_gpa": {"mean": 42.836, "standard_error": 1.611, "cells": 5}, "refractive_index": {"mean": 4.222, "standard_error": 0.082, "cells": 4}, "static_dielectric_constant": {"mean": 20.143, "standard_error": 0.953, "cells": 3}, "tauc_gap_ev": {"mean": 0.616, "standard_error": 0.09, "cells": 4}, "mean_coordination": {"mean": 3.25, "standard_error": 0.014, "cells": 6}, "mean_bond_length_angstrom": {"mean": 2.53, "standard_error": 0.007, "cells": 6}, "formation_energy_ev_per_atom": {"mean": 0.099, "standard_error": 0.004, "cells": 6}, "neighbours": {"Ge": {"Ge": {"number": 1.361, "median_distance_angstrom": 2.494}, "Si": {"number": 0.977, "median_distance_angstrom": 2.417}, "Te": {"number": 1.398, "median_distance_angstrom": 2.686}}, "Si": {"Ge": {"number": 1.302, "median_distance_angstrom": 2.417}, "Si": {"number": 1.556, "median_distance_angstrom": 2.355}, "Te": {"number": 1.142, "median_distance_angstrom": 2.541}}, "Te": {"Ge": {"number": 1.36, "median_distance_angstrom": 2.686}, "Si": {"number": 0.833, "median_distance_angstrom": 2.541}, "Te": {"number": 0.036, "median_distance_angstrom": 2.965}}}, "spectrum": {"note": "Near and below the gap it includes the defect states that so fast a quench leaves.", "photon_energy_ev": [0.1, 0.6, 1.1, 1.6, 2.1, 2.6, 3.1, 3.6], "epsilon_2": [0.0, 3.583, 5.483, 8.512, 10.684, 12.768, 14.315, 15.858]}, "notes_on_the_results": {"remarks": ["Cell 2 gave no response to a field. Its ε∞ was very uneven or far too large, as a level in the gap can make it, and is left out.", "Cell 6 gave no elastic constants. The learned potential, which proposes the ions' moves, kept sliding into other minima.", "HSE06's highest filled and lowest empty levels at Γ, which may be a defect's, lie 0.55, 0.61, 0.69, 0.79 eV apart in the cells. It puts the six levels on each side of the gap 0.31 eV further apart, on average, than r²SCAN does.", "The cells' own indices are 4.468, 4.111, 4.155, 4.157, and those cells' mean density is 4.744 g/cm³.", "These cells' mean spectrum absorbs at the index's wavelength (α is about 40,000 cm⁻¹), so that figure is the real part."]}, "run_times": ["melt and quench on a learned NEP in LAMMPS, and an anneal on PET-MAD-S 1.6, 6 runs (100 atoms): 753 to 787 s each on 4 vCPUs (Intel Xeon).", "r²SCAN+rVV10 relaxation in VASP, 6 runs (100 atoms): 303 to 663 s each on 16 vCPUs (AMD EPYC, Intel Xeon).", "r²SCAN response to a field in VASP, 4 runs (100 atoms): 1,631 to 3,045 s each on 16 vCPUs (AMD EPYC, Intel Xeon).", "r²SCAN+rVV10 force constants in VASP, 4 runs (100 atoms): 359 to 498 s each on 16 vCPUs (Intel Xeon).", "r²SCAN+rVV10 elastic constants in VASP, 5 runs (100 atoms): 701 to 1,197 s each on 16 vCPUs (AMD EPYC, Intel Xeon).", "HSE06 levels in VASP, 4 runs (100 atoms): 125 to 188 s each on 16 vCPUs (AMD EPYC, Intel Xeon).", "r²SCAN optical spectrum in VASP, 4 runs (100 atoms): 397 to 578 s each on 16 vCPUs (AMD EPYC, Intel Xeon).", "r²SCAN+rVV10 elastic constants in VASP, with no result: 307 s on 16 vCPUs (Intel Xeon)."]}